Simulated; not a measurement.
{"formula": "CsK3As2O5", "space_group": "Cm", "property": "refractive index and optical absorption", "method": {"name": "r²SCAN by independent particles, moved to HSE06's gap, without excitons, local fields, phonons or spin–orbit coupling", "program": "dft", "known_error": "In our tests on 54 crystals with direct gaps over 1.2 eV, it missed the refractive index measured below the gap by 3% on average, while Abbe numbers were about a quarter too high, and absorption near the edge was often only half the measured."}, "notes": ["Local fields, which are strong in a molecule or a molecular ion, would lower the index most along its bonds, and can halve the birefringence.", "The remaining notes are on the crystal's structure and ground state.", "The gap in r²SCAN is typically 20 to 30% too narrow, by our tests."], "structure": {"cell": {"a": 9.44, "b": 6.485, "c": 7.53, "beta": 99.82}, "sites": [["Cs", "2a", 0, 0, 0], ["K", "2a", 0.0001, 0, 0.5056], ["K", "2a", 0.3313, 0, 0.36], ["K", "2a", 0.6617, 0, 0.6523], ["As", "2a", 0.3678, 0, 0.8307], ["As", "2a", 0.6552, 0, 0.2053], ["O", "2a", 0.5564, 0, 0.9684], ["O", "4b", 0.0849, 0.2923, 0.3059], ["O", "4b", 0.3856, 0.2071, 0.691]], "relaxed_in": "r²SCAN", "starting_structure": "a calculated one from the Open Quantum Materials Database"}, "values": {"refractive_index_at_long_wavelengths": 1.73, "electronic_permittivity": 2.99, "refractive_index_at_589_nm": 1.77, "refractive_index_at_589_nm_by_polarisation": {"at 25° from a": 1.71, "along b": 1.77, "at 34° from c": 1.81}, "birefringence_at_long_wavelengths": 0.087, "birefringence_at_589_nm": 0.104, "abbe_number": 26, "onset_of_direct_absorption_at_1_per_μm_eV": 4.4, "onset_above_band_gap_eV": 0.07, "onset_of_direct_absorption_at_10_per_μm_eV": 4.68, "direct_absorption_at_589_nm_per_μm": 0, "efficiency_of_an_ideal_solar_cell_0.5_μm_thick_by_direct_absorption_percent": 0.0}, "ground_state": {"method": "r²SCAN", "program": "dft", "energy_above_hull_meV_per_atom": 43, "magnetic_order": "none"}, "notes_on_the_results": {"notes": ["Every transition is moved up by 0.78 eV, which makes the least direct gap 4.38 eV, as in HSE06. The band gap in HSE06 is 4.33 eV, and without phonons nothing is absorbed between the two.", "The transition across r²SCAN's least direct gap, at Γ, is weak: its Kane energy 2|p|²/m is 0.66 eV, as a mean over polarisations. The first transition at that point whose mean Kane energy is 1 eV or more lies 2.74 eV higher.", "Some polarisation reaches 1 per μm at 4.38 eV, and at 4.66 eV all of them do, a spread of 0.28 eV. The first polarisation lies at 27° from c and the last along b, 90° apart.", "Up to 11 eV, the mean ε₂, smoothed by 0.1 eV, has peaks of 2.7 at 4.8 eV, 1.7 at 5.8 eV, 2.0 at 6.3 eV and 3.4 at 9.9 eV.", "The onsets share the error of HSE06's gap. In our tests on crystals other than halides to which it gave 4 to 6 eV, HSE06 missed 14 measured band gaps by 0.4 eV on average, nearly always too narrow, and 28 edges of absorption by as much, either way."]}, "run_times": {"this_property": ["HSE06 single point with band energies (11 atoms, 30 k-points, bands at 6 k-points): 21 s on 16 vCPUs (AMD EPYC).", "r²SCAN single point with independent-particle optics (11 atoms, 75 k-points, 92 bands, k·p interpolation between the k-points): 88 s on 4 vCPUs (Intel Xeon).", "r²SCAN single point with independent-particle optics (11 atoms, 75 k-points, 1 k-point for the optics, 24 empty bands): 39 s on 4 vCPUs (Intel Xeon).", "Together these used 14 vCPU-minutes."]}}